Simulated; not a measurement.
{"formula": "Ti4NbNi", "space_group": "P4/mmm", "property": "orbital make-up of the electronic states", "method": {"name": "r²SCAN, with Löwdin's projections of the states", "program": "our DFT code", "known_error": "In our tests on 61 crystals, our DFT code and VASP agreed within 0.05 eV on a centre and 1 point on a share nine times in ten, but another choice of orbitals often changes a share by 10 to 60% of itself, and typically moves a centre by 0.1 eV, or by 0.3 for an early metal's d and 0.7 for a metal's p."}, "notes": ["Our DFT code projects the states on free atoms' orbitals, made orthogonal by Löwdin's method, and our own script averages over energy, so counts and shares are approximate.", "A shell's centre is the mean energy of the middle 80% of its filled states, over all its element's atoms, and its marks are the means around their 10% and 90% points. Its count includes its share of the bonds, so a formally empty shell has one too.", "Energies are from the Fermi level, and states are counted down to −12 eV, or −17 for Ti 3d and Nb 4d. A shell may have gaps between its marks, so its centre is a mean and needn't be a level. Weight in a distant band can pull a mark far out, and the centre too.", "Densities of states are of both spins, and are converged to about 5%, except beside narrow peaks and in dips. Those at the Fermi level are averaged over about 0.1 eV, so beside a steep edge they take in its tail.", "The rest of the states lies in shells that aren't named, such as most elements' outer s, or in no orbital, as between the atoms. Most metals' empty p shells aren't projected on, so their neighbours' counts and shares take in part of that weight."], "caution": "The crystal's structure or ground state is in some doubt; see the notes after the results.", "structure": {"cell": {"a": 2.947, "c": 11.092}, "sites": [["Ti", "2g", 0, 0, 0.3599], ["Ti", "2h", 0.5, 0.5, 0.1904], ["Nb", "1a", 0, 0, 0], ["Ni", "1d", 0.5, 0.5, 0.5]], "relaxed_in": "r²SCAN", "starting_structure": "a calculated one from the Alexandria database"}, "values": {"filled_shells": {"Ti 3d": {"electrons_per_atom": 2.9, "centre_eV": -1.42, "lower_mark_eV": -3.2, "upper_mark_eV": -0.3}, "Nb 4d": {"electrons_per_atom": 4.4, "centre_eV": -1.74, "lower_mark_eV": -3.1, "upper_mark_eV": -0.3}, "Ni 3d": {"electrons_per_atom": 8.8, "centre_eV": -2.54, "lower_mark_eV": -3.4, "upper_mark_eV": -1.2}}, "states_at_the_fermi_level_per_eV_per_atom": 1.09, "mean_states_per_eV_per_atom_in_ranges_from_the_fermi_level": {"−1.5 to 0 eV": 1.21, "−0.3 to 0 eV": 1.07, "0 to 0.3 eV": 1.03, "0 to 1.5 eV": 1.33}, "shares_at_the_fermi_level_percent": {"Ti 3d": 56, "Nb 4d": 22, "Ni 3d": 7, "the rest": 16}, "states_at_the_fermi_level_per_eV_per_atom_of_its_element": {"Ti 3d": 0.91, "Nb 4d": 1.41, "Ni 3d": 0.44}}, "ground_state": {"method": "r²SCAN", "program": "our DFT code", "energy_above_hull_meV_per_atom": 63, "magnetic_order": "antiferromagnetic", "kind_of_order_is_decided_in_this_method": false}, "notes_on_the_results": {"notes": ["Within 1.5 eV of the Fermi level the density of states, per eV and atom and averaged over about 0.1 eV, is highest (1.97) at −0.65 eV. It stays above half of that from −1.23 to −0.38 eV. Within 1.5 eV of the Fermi level it is lowest (0.75) at −1.35 eV.", "The remaining notes are on the crystal's structure and ground state.", "The magnetic order is undecided, since the lowest states are too close to rank with confidence. DFT often gives a metal weak moments that the real one lacks, so this one's may not be real."]}, "run_times": {"this_property": ["Our DFT code, r²SCAN single point with density of states (12 atoms, 9×9×9 k-mesh, 16×16×16 k-mesh for the density of states, spin-polarised): 2.9 min on 16 vCPUs (Intel Xeon)."]}}